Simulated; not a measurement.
{"material": "amorphous SiO₂/largely crystalline HfO₂ with an oxide layer of 50% Sc and 50% Tc", "family": "dipole layers between amorphous silica and largely crystalline hafnia", "design": {"dopant": "Sc", "codopant": "Tc", "share": 50}, "added_cations_1e14_per_cm2": {"Sc": 3.63, "Tc": 3.63}, "method": "Learned potentials made this structure. NEP89 quenched the two films, and PET-MAD relaxed them, and then, with every mass set to 25 u, melted the middle of the stack at 5000 K, held it at 3200 K for 4.5 ps, cooled it to 1400 K in 9 ps and then to 100 K, and relaxed it. r²SCAN at 500 eV (PAW, Γ point, dipole correction) then relaxed it for up to 12 steps, towards 0.12 eV/Å. Atoms tagged 0 stayed where the potentials put them, and those tagged 2 moved as one body. The undoped stacks' and crystalline oxides' values were calculated beforehand in the DFT code, with the same PAW files. A threshold shift is the vacuum step of a blank, which is the same stack with a layer of HfO₂, less this stack's. In trials with Tc alone, no chain of bonds joined the silica to the hafnia in 8 of 11 cells. The shift of such a cell is that of two separate faces with the oxide between them, and not of a bonded gate stack.", "check_against_measurements": "This method missed its check: for six elements, differences between mean shifts were 0.32 V off, where 0.25 was allowed and predicting no change gives 0.44. That supports a large change's direction, and not its size. The other quantities are unchecked. Measured with Sc alone, in other stacks: −0.05 V for a whole film of its oxide, with fixed charge taken out (Adachi et al., ECS Transactions 11(4), 157, 2007). No measured shift was compared for Tc.", "limits": "There is no silicon channel, gate metal or fixed charge, and the layer was put at the interface by hand. The potentials have no explicit long-range electrostatics. PET-MAD's energies favour large dipoles more than r²SCAN's do, so it probably exaggerates differences between layers. The slab's free faces can set its gap. The melt's height is fixed by an assumed volume for each oxide, which the added thickness mostly repeats.", "note": "This is one small glass. Its step scatters from glass to glass by 0.6 to 1.2 V, depending on the layer, so only the mean of many is a prediction. A state's shares are as the DFT code divides it among the atoms, and another division would give other shares.", "zero_of_the_shifts": "The blank only adds HfO₂ to HfO₂, which should shift nothing, yet its vacuum step lies 0.26 ± 0.05 V from that of the stack with no layer, for an unknown cause. So the zero of these shifts is unsure by about that much, and those from the blank were mostly more negative than the measured ones. This layer's mean shift is negative from the blank and positive from the stack with no layer, so the calculation doesn't show which way it moves a threshold.", "threshold_shift_of_all_cells_V": {"mean": -0.241, "standard_error": 0.084, "cells": 105, "mean_from_the_stack_with_no_layer": 0.039}, "r2SCAN": {"vacuum_step_hafnia_less_silica_eV": -1.521, "slab_gap_eV": 1.735, "highest_filled_state_shares": {"O": 0.95, "Si": 0.0, "Hf": 0.03, "Tc": 0.01, "Sc": 0.01}, "lowest_empty_state_shares": {"O": 0.45, "Si": 0.0, "Hf": 0.03, "Tc": 0.51, "Sc": 0.01}, "threshold_shift_V": -0.119, "largest_force_left_eV_per_angstrom": 0.575, "dopants": {"Sc": {"effective_coordination_number": 4.63, "oxygen_bond_angstrom": 2.056, "share_of_its_oxygens_on_Si": 0.18, "share_of_its_oxygens_on_Hf": 0.47}, "Tc": {"effective_coordination_number": 4.09, "oxygen_bond_angstrom": 1.73, "share_of_its_oxygens_on_Si": 0.06, "share_of_its_oxygens_on_Hf": 0.29}}, "Si_O_Si_bridges": 45, "oxygens_on_one_Si": 6, "O_O_bonds": 0}, "HSE06_on_that_structure": {"vacuum_step_hafnia_less_silica_eV": -1.62, "slab_gap_eV": 2.693}, "structure_from_the_learned_potentials": {"cell_angstrom": [10.5, 10.5, 30.0], "elements": "O O Si O Si O Si O O O O Si O Si O O Si O O O O O O Si O O O O Si O O O Si Si Si O O Si O O Si O Si O O Si Si O O Si O Si Si O Si Si O O O O O O O O O O O Si O O Si Si O O Hf Hf O O O Hf Hf O O O O Hf Hf O Hf O Hf Hf O O O O O O O Hf Hf O O O O O O O O O Hf Hf O O O Hf Hf O O Hf O Hf O O O O Hf O Hf Hf O Hf Hf O O O O O Hf O Hf O O O O O O Tc O O O Tc Sc O O O Tc Sc O O O O Sc Sc Tc O O O O O O O", "tags": "0000110011101101010100000011000010000101101100111010111101000110010010101112212211121221222121112122111121111221121212222122211122211222121212211111111111111111111111111111", "positions_angstrom": [[2.664, 7.051, 7.265], [5.564, 3.476, 7.737], [6.219, 0.589, 6.766], [2.446, 10.055, 8.676], [4.748, 1.124, 13.209], [5.753, 0.174, 10.021], [6.163, 3.412, 6.236], [1.375, 8.033, 5.232], [10.444, 6.74, 12.109], [6.621, 6.664, 9.773], [9.361, 3.615, 11.234], [8.824, 4.387, 7.054], [5.056, 6.116, 11.854], [5.78, 3.284, 11.245], [7.292, 1.156, 7.878], [6.872, 4.336, 11.962], [5.41, 6.345, 5.742], [4.04, 7.154, 9.598], [6.736, 7.254, 5.433], [1.026, 8.077, 9.928], [0.376, 8.959, 7.484], [8.032, 5.595, 7.734], [9.531, 3.603, 8.294], [0.558, 3.048, 8.316], [3.46, 4.846, 8.315], [6.916, 9.828, 6.032], [5.062, 2.582, 12.53], [6.81, 2.489, 10.265], [0.179, 8.973, 5.885], [4.008, 6.889, 5.048], [3.392, 2.081, 8.337], [5.607, 4.732, 5.419], [0.292, 2.82, 11.417], [7.649, 8.38, 6.224], [3.836, 6.4, 8.192], [9.908, 4.815, 5.913], [5.872, 1.86, 5.769], [10.214, 7.682, 10.846], [5.21, 6.528, 7.341], [2.27, 5.177, 18.807], [9.73, 0.073, 10.826], [7.77, 8.082, 7.834], [5.305, 7.082, 10.604], [9.178, 6.993, 9.785], [9.162, 8.438, 5.586], [3.307, 0.58, 7.714], [7.912, 6.809, 8.81], [0.142, 10.49, 9.53], [10.372, 1.25, 11.726], [0.934, 4.253, 5.808], [0.991, 3.322, 12.79], [4.21, 3.451, 8.6], [7.042, 1.076, 9.53], [3.919, 0.22, 12.048], [1.036, 9.335, 8.893], [5.35, 10.101, 11.488], [0.987, 2.714, 5.186], [4.606, 3.659, 10.192], [1.383, 4.032, 7.337], [1.86, 5.415, 5.175], [4.829, 0.07, 7.462], [0.982, 2.967, 9.908], [8.269, 0.417, 10.29], [2.594, 0.757, 6.259], [7.766, 3.491, 6.254], [6.129, 0.207, 12.834], [0.278, 0.039, 5.379], [2.464, 6.873, 5.645], [5.521, 8.501, 11.402], [0.528, 1.597, 7.568], [8.331, 3.803, 12.448], [1.073, 1.298, 6.038], [7.666, 7.064, 13.782], [2.346, 3.41, 20.691], [9.136, 5.091, 20.673], [2.461, 8.737, 24.531], [0.99, 8.74, 23.137], [8.511, 7.026, 17.928], [8.961, 8.748, 22.93], [2.463, 1.735, 24.53], [8.917, 8.913, 20.812], [2.504, 10.415, 20.37], [4.672, 8.625, 19.219], [1.315, 10.488, 24.951], [6.612, 3.725, 17.941], [2.462, 5.233, 24.528], [10.379, 3.486, 23.415], [0.07, 1.704, 19.175], [7.716, 5.239, 24.515], [3.76, 6.986, 24.901], [5.125, 6.988, 23.425], [5.992, 10.332, 19.486], [3.759, 10.486, 24.906], [7.262, 5.617, 20.102], [0.77, 7.345, 17.65], [5.355, 1.835, 19.655], [8.962, 1.738, 22.933], [5.961, 6.14, 17.344], [0.994, 5.236, 23.132], [5.123, 10.487, 23.428], [3.249, 5.285, 20.725], [4.426, 8.216, 14.12], [4.922, 10.402, 21.262], [2.334, 7.074, 20.822], [3.707, 8.741, 22.945], [4.931, 7.031, 21.268], [10.101, 4.709, 19.021], [2.391, 0.006, 16.986], [7.842, 0.373, 20.217], [6.237, 8.739, 23.132], [5.126, 3.487, 23.425], [1.183, 3.46, 18.879], [4.789, 3.532, 21.379], [6.239, 1.736, 23.138], [4.51, 3.432, 16.515], [10.38, 6.988, 23.414], [3.488, 8.649, 20.874], [9.012, 6.991, 24.883], [6.569, 10.486, 24.95], [7.714, 8.739, 24.517], [8.965, 5.24, 22.93], [5.892, 6.927, 19.382], [1.315, 3.488, 24.952], [9.01, 10.49, 24.893], [3.711, 1.734, 22.944], [10.279, 3.48, 21.358], [3.9, 1.226, 16.774], [5.341, 0.269, 17.619], [7.717, 1.736, 24.521], [10.377, 10.49, 23.418], [3.759, 3.483, 24.901], [3.621, 1.783, 20.709], [9.28, 1.728, 20.766], [6.239, 5.239, 23.131], [6.57, 3.491, 24.946], [1.318, 6.985, 24.946], [4.765, 5.209, 19.434], [9.01, 3.489, 24.886], [5.802, 6.725, 13.579], [3.711, 5.234, 22.944], [6.174, 3.724, 19.889], [0.993, 1.739, 23.136], [6.571, 6.99, 24.944], [10.165, 10.434, 21.347], [9.716, 7.068, 21.108], [9.493, 8.784, 16.075], [7.956, 2.298, 13.068], [5.897, 4.544, 16.479], [9.096, 4.578, 13.649], [9.758, 2.051, 15.182], [7.204, 1.038, 15.574], [8.421, 1.222, 14.438], [1.489, 0.302, 18.684], [3.008, 6.857, 16.147], [7.202, 4.065, 15.527], [2.809, 1.925, 18.642], [2.864, 7.47, 14.52], [9.582, 6.567, 13.835], [2.673, 6.202, 13.445], [9.936, 9.334, 18.907], [4.222, 1.167, 14.717], [1.229, 3.647, 16.766], [0.367, 3.794, 14.646], [1.612, 5.594, 16.949], [9.743, 8.122, 17.605], [0.424, 5.738, 15.194], [5.202, 5.508, 14.946], [9.65, 9.094, 11.479], [8.911, 10.216, 13.917], [7.912, 3.23, 20.653], [1.547, 8.504, 14.354], [7.185, 8.494, 19.853]]}, "structure_after_r2SCAN": {"cell_angstrom": [10.5, 10.5, 30.0], "elements": "O O Si O Si O Si O O O O Si O Si O O Si O O O O O O Si O O O O Si O O O Si Si Si O O Si O O Si O Si O O Si Si O O Si O Si Si O Si Si O O O O O O O O O O O Si O O Si Si O O Hf Hf O O O Hf Hf O O O O Hf Hf O Hf O Hf Hf O O O O O O O Hf Hf O O O O O O O O O Hf Hf O O O Hf Hf O O Hf O Hf O O O O Hf O Hf Hf O Hf Hf O O O O O Hf O Hf O O O O O O Tc O O O Tc Sc O O O Tc Sc O O O O Sc Sc Tc O O O O O O O", "tags": "0000110011101101010100000011000010000101101100111010111101000110010010101112212211121221222121112122111121111221121212222122211122211222121212211111111111111111111111111111", "positions_angstrom": [[2.664, 7.051, 7.265], [5.564, 3.476, 7.737], [6.219, 0.589, 6.766], [2.446, 10.055, 8.676], [4.64, 1.077, 12.996], [5.958, -0.184, 9.937], [6.163, 3.412, 6.236], [1.375, 8.033, 5.232], [10.397, 6.684, 12.059], [6.652, 6.654, 9.77], [9.387, 3.468, 11.16], [8.824, 4.387, 7.054], [5.106, 5.988, 11.826], [5.703, 3.246, 11.173], [7.292, 1.156, 7.878], [6.895, 4.206, 11.774], [5.41, 6.345, 5.742], [4.066, 7.139, 9.604], [6.736, 7.254, 5.433], [1.046, 8.066, 9.931], [0.376, 8.959, 7.484], [8.032, 5.595, 7.734], [9.531, 3.603, 8.294], [0.558, 3.048, 8.316], [3.46, 4.846, 8.315], [6.916, 9.828, 6.032], [4.965, 2.558, 12.437], [6.544, 2.303, 10.171], [0.179, 8.973, 5.885], [4.008, 6.889, 5.048], [3.392, 2.081, 8.337], [5.607, 4.732, 5.419], [0.344, 2.727, 11.355], [7.649, 8.38, 6.224], [3.836, 6.4, 8.192], [9.908, 4.815, 5.913], [5.872, 1.86, 5.769], [10.215, 7.65, 10.813], [5.21, 6.528, 7.341], [2.132, 4.888, 18.236], [9.769, 0.043, 10.814], [7.77, 8.082, 7.834], [5.322, 6.972, 10.596], [9.215, 6.963, 9.726], [9.162, 8.438, 5.586], [3.307, 0.58, 7.714], [7.928, 6.806, 8.793], [0.128, 10.46, 9.491], [10.477, 1.158, 11.738], [0.934, 4.253, 5.808], [1.084, 3.258, 12.668], [4.21, 3.451, 8.6], [7.064, 0.959, 9.501], [3.939, 0.152, 11.78], [1.047, 9.316, 8.886], [5.396, 9.97, 11.41], [0.987, 2.714, 5.186], [4.544, 3.731, 10.176], [1.383, 4.032, 7.337], [1.86, 5.415, 5.175], [4.829, 0.07, 7.462], [1.032, 2.912, 9.869], [8.349, 0.566, 10.332], [2.594, 0.757, 6.259], [7.766, 3.491, 6.254], [6.071, 0.18, 12.753], [0.278, 0.039, 5.379], [2.464, 6.873, 5.645], [5.515, 8.349, 11.53], [0.528, 1.597, 7.568], [8.299, 3.641, 12.322], [1.073, 1.298, 6.038], [7.567, 6.879, 13.744], [2.17, 3.198, 20.152], [8.895, 4.856, 20.015], [2.26, 8.496, 23.838], [0.79, 8.499, 22.444], [8.481, 6.694, 17.258], [8.761, 8.507, 22.237], [2.262, 1.494, 23.837], [8.757, 8.663, 20.099], [2.285, 10.174, 19.796], [4.478, 8.378, 18.583], [1.115, 10.248, 24.258], [6.362, 3.529, 17.145], [2.261, 4.992, 23.835], [10.178, 3.246, 22.722], [-0.205, 1.486, 18.502], [7.515, 4.998, 23.822], [3.559, 6.745, 24.207], [4.924, 6.747, 22.732], [5.798, 10.059, 18.806], [3.558, 10.246, 24.212], [7.048, 5.36, 19.425], [0.691, 6.669, 17.35], [5.087, 1.621, 18.854], [8.761, 1.497, 22.24], [5.944, 6.034, 16.769], [0.793, 4.995, 22.439], [4.922, 10.246, 22.734], [3.108, 5.07, 20.087], [4.551, 8.574, 14.153], [4.745, 10.206, 20.573], [2.132, 6.837, 20.146], [3.507, 8.5, 22.252], [4.713, 6.764, 20.604], [9.841, 4.493, 18.377], [2.237, -0.276, 16.548], [7.661, 0.113, 19.488], [6.036, 8.498, 22.438], [4.925, 3.246, 22.731], [0.913, 3.277, 18.401], [4.646, 3.284, 20.681], [6.039, 1.495, 22.445], [3.926, 3.648, 16.092], [10.18, 6.747, 22.72], [3.275, 8.404, 20.203], [8.812, 6.75, 24.19], [6.368, 10.245, 24.256], [7.514, 8.498, 23.823], [8.764, 4.999, 22.237], [5.724, 6.705, 18.7], [1.114, 3.247, 24.258], [8.81, 10.25, 24.2], [3.511, 1.494, 22.251], [10.092, 3.23, 20.635], [3.654, 1.03, 16.435], [5.127, -0.081, 16.98], [7.516, 1.496, 23.827], [10.176, 10.25, 22.724], [3.559, 3.242, 24.207], [3.424, 1.557, 20.061], [9.032, 1.482, 20.083], [6.039, 4.998, 22.437], [6.369, 3.25, 24.253], [1.117, 6.744, 24.253], [4.584, 4.98, 18.728], [8.809, 3.248, 24.193], [5.701, 6.952, 13.457], [3.51, 4.993, 22.251], [5.968, 3.487, 19.146], [0.792, 1.498, 22.442], [6.37, 6.749, 24.251], [9.974, 10.192, 20.634], [9.519, 6.831, 20.419], [9.91, 8.012, 15.322], [7.929, 2.094, 12.846], [5.49, 4.463, 15.865], [8.993, 4.376, 13.58], [9.632, 1.757, 14.98], [7.031, 1.014, 15.405], [8.25, 1.017, 14.257], [1.186, 0.05, 18.159], [2.606, 7.286, 15.797], [6.405, 3.788, 14.62], [2.519, 1.698, 18.135], [2.832, 8.075, 14.266], [9.534, 6.387, 13.753], [2.61, 6.948, 13.043], [9.898, 8.988, 18.156], [3.99, 1.118, 14.44], [1.162, 3.355, 16.314], [0.267, 3.559, 14.453], [2.029, 5.202, 16.29], [9.852, 7.616, 16.986], [0.55, 5.472, 14.861], [4.722, 5.736, 14.677], [9.611, 9.055, 11.418], [8.633, 9.938, 13.867], [7.682, 2.986, 19.964], [1.765, 9.334, 13.976], [7.033, 8.251, 19.12]]}, "run_times": ["melt and quench of 2 cells with the learned potential PET-MAD, 64 runs (172 atoms): 2,296 to 7,483 s each on 4 vCPUs (AMD EPYC, Intel Xeon).", "r²SCAN relaxation, 128 runs (172 atoms): 174 to 1,281 s each on 16 vCPUs (AMD EPYC, Intel Xeon).", "HSE06 single point, 4 runs (172 atoms): 741 to 2,002 s each on 16 vCPUs (AMD EPYC, Intel Xeon)."]}